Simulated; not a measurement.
{"formula": "CsHgF5", "space_group": "Imma", "property": "magnetic moments under pressure", "method": {"name": "r²SCAN, from cells of slightly less and more volume with the shape and atoms relaxed, at 0 K", "program": "dft", "known_error": "In our tests of r²SCAN on three strongly magnetic metals, the net moment's fall with pressure was within 12% of the measured one in two of them, but three times too small in YFe₂, and in 29 crystals whose d ln m/d ln V was 1 or more, another meta-GGA found no magnetic order in half, and typically differed by a factor of two in the rest."}, "notes": ["The values leave out spin–orbit coupling.", "The remaining notes are on the crystal's structure and ground state.", "Without a U, r²SCAN can turn an insulating oxide or halide with moments into a metal.", "r²SCAN can give a metal moments that are too large, or that the real one lacks, and can choose the wrong order."], "caution": "Some of these results are doubtful; see the notes after them.", "structure": {"cell": {"a": 7.975, "b": 9.08, "c": 8.011}, "sites": [["Cs", "4e", 0, 0.25, 0.4535], ["Hg", "4a", 0, 0, 0], ["F", "4e", 0, 0.25, 0.0834], ["F", "8f", 0.2441, 0, 0], ["F", "8h", 0, 0.0481, 0.7636]], "relaxed_in": "r²SCAN", "starting_structure": "a calculated one from the Alexandria database"}, "values": {"log_moment_slope_with_log_volume": null, "hydrostatic_bulk_modulus_GPa": 19.7}, "ground_state": {"method": "r²SCAN", "program": "dft", "energy_above_hull_meV_per_atom": 8, "magnetic_order": "ferromagnetic", "kind_of_order_is_decided_in_this_method": false}, "notes_on_the_results": {"notes": ["With 2% less and more volume (steps of 0.02 in ln V), and the shape and atoms relaxed, in the same magnetic order, the pressure changes by +0.43 and −0.36 GPa, which is a bulk modulus of 19.7 GPa. Each 1% of volume changes a by 0.59%, b by 0.08% and c by 0.33%.", "The moments are too weak for a slope, at 0.030 μB per atom. From the squeezed cell to the stretched one, the integral of the spin density's size is 0.023, 0.030 and 0.036 μB per atom.", "Its elastic constants didn't settle whether the structure is mechanically stable, and these results are for it with its symmetry kept.", "The remaining notes are on the crystal's structure and ground state.", "The magnetic order is undecided, since the lowest states are too close to rank with confidence."]}, "run_times": {"this_property": ["r²SCAN relaxation in a fixed cell, 6 runs (14 atoms, 288 k-points, spin-polarised): from 26 s (2 steps) to 75 s (5 steps) on 16 vCPUs (Intel Xeon), summing to 4.7 min."]}}